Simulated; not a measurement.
{"formula": "Mn2Fe4Al2C", "space_group": "P4/mmm", "property": "magnetic moments under pressure", "method": {"name": "r²SCAN, from cells of slightly less and more volume with the shape and atoms relaxed, at 0 K", "program": "dft", "known_error": "In our tests of r²SCAN on three strongly magnetic metals, the net moment's fall with pressure was within 12% of the measured one in two of them, but three times too small in YFe₂, and in 29 crystals whose d ln m/d ln V was 1 or more, another meta-GGA found no magnetic order in half, and typically differed by a factor of two in the rest."}, "notes": ["The remaining notes are on the crystal's structure and ground state.", "r²SCAN puts the magnetic metals Cr, Fe and Co too low in energy beside many of their compounds, so one that has been made can seem unstable, most of all where that element is among its competing phases.", "r²SCAN can give a metal moments that are too large, or that the real one lacks, and can choose the wrong order."], "caution": "Some of these results are doubtful; see the notes after them.", "structure": {"cell": {"a": 3.992, "c": 6.73}, "sites": [["Mn", "2e", 0, 0.5, 0.5], ["Fe", "2f", 0, 0.5, 0], ["Fe", "2g", 0, 0, 0.2162], ["Al", "2h", 0.5, 0.5, 0.2326], ["C", "1b", 0, 0, 0.5]], "relaxed_in": "r²SCAN", "starting_structure": "a calculated one, made by putting other elements into a structure from the Materials Project or the Crystallography Open Database and relaxing it with the learned potential PET-OMat"}, "values": {"log_moment_slope_with_log_volume": 1.49, "hydrostatic_bulk_modulus_GPa": 91.4}, "ground_state": {"method": "r²SCAN", "program": "dft", "energy_above_hull_meV_per_atom": 41, "magnetic_order": "ferromagnetic"}, "notes_on_the_results": {"notes": ["With 2% less and more volume (steps of 0.02 in ln V), and the shape and atoms relaxed, in the same magnetic order, the pressure changes by +1.63 and −2.02 GPa, which is a bulk modulus of 91.4 GPa. Each 1% of volume changes a by 0.50% and c by 0.00%.", "The integral of the spin density's size, which is 2.01 μB per atom, changes by −3.31% when squeezed and by +2.67% when stretched, so d ln m/d ln V is 1.49. The net moment changes by −0.614 and +0.493 μB per formula unit.", "Its elastic constants didn't settle whether the structure is mechanically stable, and these results are for it with its symmetry kept."]}, "run_times": {"this_property": ["r²SCAN relaxation in a fixed cell, 7 runs (9 atoms, 810 k-points, spin-polarised): from 12 s (2 steps) to 24 s (3 steps) on 16 vCPUs (AMD EPYC), summing to 2.0 min."]}}